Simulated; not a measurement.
{"formula": "CsNbO3", "space_group": "P2_1/c", "property": "orbital make-up of the electronic states", "method": {"name": "r²SCAN, with Löwdin's projections of the states", "program": "our DFT code", "known_error": "In our tests on 61 crystals, our DFT code and VASP agreed within 0.05 eV on a centre and 1 point on a share nine times in ten, but another choice of orbitals often changes a share by 10 to 60% of itself, and typically moves a centre by 0.1 eV, or by 0.3 for an early metal's d and 0.7 for a metal's p."}, "notes": ["Our DFT code projects the states on free atoms' orbitals, made orthogonal by Löwdin's method, and our own script averages over energy, so counts and shares are approximate.", "A shell's centre is the mean energy of the middle 80% of its filled states, over all its element's atoms, and its marks are the means around their 10% and 90% points. Its count includes its share of the bonds, so a formally empty shell has one too.", "What a shell has below the lowest energy that is counted, as in the 2s bands of N, O and F, is left out, so its count can be short.", "Energies are from the valence-band top, and states are counted down to −12 eV, or −17 for Cs 5p. A shell may have gaps between its marks, so its centre is a mean and needn't be a level. Weight in a distant band can pull a mark far out, and the centre too.", "The shares of the highest filled and the lowest empty state are means over any states that are degenerate with them. Those within 0.3 eV can differ, since a flatter band nearby can outweigh that state.", "The rest of the states lies in shells that aren't named, such as most elements' outer s, or in no orbital, as between the atoms. Most metals' empty p shells aren't projected on, so their neighbours' counts and shares take in part of that weight.", "The empty d shell of Cs isn't projected on, so the other atoms' shares take in part of that weight.", "These states are calculated without spin–orbit coupling, which would split Cs 5p.", "The remaining notes are on the crystal's structure and ground state.", "In a wide-gap oxide of Ti, V, Nb, Ta, Mo or W, the gap in r²SCAN is typically 0 to 15% below the measured edge of absorption, by our tests."], "structure": {"cell": {"a": 5.13, "b": 16.032, "c": 9.248, "beta": 93.16}, "sites": [["Cs", "4e", 0.0944, 0.2419, 0.2066], ["Cs", "4e", 0.3845, 0.6067, 0.0123], ["Nb", "4e", 0.0288, 0.5018, 0.3151], ["Nb", "4e", 0.4608, 0.6042, 0.5528], ["O", "4e", 0.108, 0.0442, 0.3504], ["O", "4e", 0.1712, 0.608, 0.6739], ["O", "4e", 0.2492, 0.0354, 0.0403], ["O", "4e", 0.2491, 0.5998, 0.3696], ["O", "4e", 0.3223, 0.0648, 0.766], ["O", "4e", 0.4392, 0.2109, 0.9563]], "relaxed_in": "r²SCAN", "starting_structure": "a measured one from the Crystallography Open Database"}, "values": {"filled_shells": {"Cs 5p": {"electrons_per_atom": 5.9, "centre_eV": -6.52, "lower_mark_eV": -7.0, "upper_mark_eV": -5.6}, "Nb 4d": {"electrons_per_atom": 2.6, "centre_eV": -2.98, "lower_mark_eV": -4.2, "upper_mark_eV": -1.5}, "O 2p": {"electrons_per_atom": 4.9, "centre_eV": -1.7, "lower_mark_eV": -3.9, "upper_mark_eV": -0.3}}, "shares_within_0.3_eV_of_the_valence_band_top_percent": {"O 2p": 96, "Nb 4d": 1, "the rest": 3}, "shares_within_0.3_eV_of_the_conduction_band_bottom_percent": {"Nb 4d": 80, "O 2p": 16, "the rest": 5}, "shares_of_the_highest_filled_state_percent": {"O 2p": 97, "Nb 4d": 1, "the rest": 3}, "shares_of_the_lowest_empty_state_percent": {"Nb 4d": 79, "O 2p": 15, "the rest": 6}}, "ground_state": {"method": "r²SCAN", "program": "our DFT code", "energy_above_hull_meV_per_atom": 0, "magnetic_order": "none"}, "notes_on_the_results": {"notes": ["The highest energy at which Cs 5p holds most of the states is −5.93 eV, and the next band begins 1.50 eV above that."]}, "run_times": {"this_property": ["Our DFT code, r²SCAN single point with density of states (40 atoms, 45 k-points, 264-point k-mesh for the density of states): 2.1 min on 16 vCPUs (AMD EPYC)."]}}